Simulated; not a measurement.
{"defect": "interstitial O", "stack": "orthorhombic Hf₀.₅Zr₀.₅O₂ between TiN(111) electrodes", "series": ["Interstitial O, in a stack of orthorhombic Hf₀.₅Zr₀.₅O₂ between TiN(111) electrodes, by its depth", "Interstitials in the middle of the oxide, in a stack of orthorhombic Hf₀.₅Zr₀.₅O₂ between TiN(111) electrodes, by the element", "Interstitial O in the middle of the oxide, for orthorhombic Hf₀.₅Zr₀.₅O₂ between electrodes, by the electrode"], "model": "The clean cell has 356 atoms and an area of 160 Å², with sides of 15.2 and 10.5 Å. It repeats the electrode and the oxide with no vacuum, so it's a shorted capacitor with two interfaces, whose outer planes of metal are 17.9 Å apart. The electrode is 7 atomic planes of rock-salt TiN(111), ending in Ti. It's strained by +1.6% and +1.3% in the plane, to fit the oxide, which has r²SCAN's lattice. The oxide has its exact formula, with no further oxygen for the electrode. Its interior is polarised across the layers, from interface 2 towards interface 1, and its planes of Hf and Zr alternate. From interface 1 to 2, its planes of 12 cations have 12, 24, 24, 24, 24, 24 and 12 O atoms before, between and after them. The learned potential PET-MAD annealed its faces from 2200 K, with springs that kept the electrode whole and the layers from mixing. r²SCAN took the lowest of 3 such stacks, tried 28 local disturbances on it (none of the last round lowered it by over 0.06 eV), and relaxed its atoms and period. It is one model, and a real interface has many structures.", "method": "Plane-wave PAW DFT, with waves that fade out about a cutoff of 510 eV and end at 561, a shifted 2×2×1 k-mesh and 0.2 eV of Gaussian smearing, extrapolated to none. The meta-GGA r²SCAN and the screened hybrid HSE06 each relaxed all the atoms, and the meta-GGA LAK is a single point on r²SCAN's structures. Each functional's last run had a search for lower electronic states, and a free spin unless a note says otherwise. A hybrid gives the oxide the widest gap of these, and is the least suited to the metal. The learned potential PET-MAD relaxed 54 starts at this site. r²SCAN relaxed 2 of the resulting forms, and then the lowest with its ions moved as for a higher and a lower charge. HSE06 began from r²SCAN's lowest, from any near rival of another charge, and with those moves if a level lay near the Fermi level. Before r²SCAN's lowest form was chosen, another learned potential relaxed 64 distortions of the best so far, and r²SCAN relaxed 1 of the new forms that it gave. The lattice is the clean stack's. Every formation energy includes r²SCAN's step to a 4×4×1 mesh, which is −0.00 eV. The oxide's band edges are its bulk's in the same functional, lined up by the potential at its inner atoms. The cell is neutral, so any charge on the defect comes from the electrodes, whose Fermi level sets it. Every value is for this cell's 6.3 × 10¹³ defects per cm², with no correction to a lone defect. Inside the oxide that density favours smaller charges, lowers a positive defect's levels and raises a negative one's. No value has vibrations or temperature.", "known_errors": "Against 10 measured barriers for electrons, in stacks with stoichiometric interfaces, HSE06 was 1.34 eV off on average (42% of their size), mostly too low. That failed our check, as it did no better between like cases than predicting no change. Against 8 measured barriers for electrons, in stacks with oxidised interfaces, HSE06 was 0.80 eV off on average (25% of their size), mostly too low. That failed our check, as it did no better between like cases than predicting no change. A defect's shift of the barrier had the measured sign in 9 of 9 cases in HSE06, as a median over sites, though 7 of those medians were under 0.1 eV. No formation energy or size of a shift was checked. Where this model's barriers differ from a real gate's, a defect inside the oxide can take another charge there, and its energy differs by about its charge times that. In r²SCAN, doubling the cell's area (at one k-point) lowered the formation energies of charged defects inside the oxide by 0.07 to 0.21 eV in HfO₂ (four cases, averaging 3.5% of their mean size) and by 0.4 to 0.5 eV in SiO₂ (three, 23%). It moved two in amorphous Al₂O₃ by −0.1 and +0.7 eV, the second of which had rebuilt the small cell's glass, and two at an interface by up to 0.06 eV. A harder search, from other random starts, agreed within 0.02 eV in 22 of 23 sampled cases, and lowered one O vacancy in a glass by 1.4 eV (23%). Both used only PET-MAD. Further starts from another learned potential lowered 5 of 50 cases by over 0.1 eV, by a median of 0.4 eV (19%) and up to 4.8, and the method says whether this case had those. No search annealed, so a lower form can still be missed, above all in a glass.", "notes": ["In HSE06 and r²SCAN the bonding also changed over 5 Å from the defect (16 bonds), which is particular to this model, and the bands' shifts include that dipole. Atoms there moved by up to 3.1 Å, so in another cell the energy could differ by half an eV or more.", "In LAK and r²SCAN the oxide's inner atoms hold a little charge at the Fermi level, in the tails of the electrode's states or in states of their own.", "With a free spin HSE06 makes a false magnet of this electrode (0.10 μB on its average atom), so its values here have no spin.", "In LAK and r²SCAN the spins of far atoms differ from the clean stack's, which adds noise to that energy.", "Only places within 3 to 4 Å of one void were tried."], "conventions": "A formation energy exchanges atoms with O₂ molecules. Edges and peaks count from the Fermi level, and the near atoms' places from the defect, with z rising through the oxide from interface 1 to 2. The barrier runs from the Fermi level to the oxide's conduction edge, and HSE06's is for its own relaxed stack. The bands' shift fades towards a far electrode because the two are shorted. A peak is one in the density of Kohn–Sham states on the oxide's atoms near the defect, between −5 and +2.8 eV, and isn't a charge transition level. An orbital of both spins that lay wholly on those atoms would count as two states. The defect's charge state counts from the clean site, and is inferred from the count of electrons, the spin and the electrode's gain of Bader electrons, where those agree. Other charge states are given if they were found within 0.7 eV in r²SCAN, or 0.35 in HSE06. The electrode's gain is a tenth to four fifths of the charge, since the oxide's polarisation offsets part of it, and its outer layer can take part.", "formation_energy_eV": {"HSE06": -5.75, "LAK": -5.4, "r²SCAN": -5.48}, "inferred_charge_state": {"HSE06": "0", "LAK": "not clear", "r²SCAN": "not clear"}, "electron_barrier_of_the_clean_interface_eV": {"HSE06": 0.82, "LAK": 0.5, "r²SCAN": 0.49}, "agreement_of_the_functionals": {"formation_energy": "the same sign in all, with a spread of 0.35 eV, or 6% of its mean size"}, "relaxed_structure": {"HSE06": {"bonds_angstrom": {"O357": {"Zr233": 2.04, "Hf197": 2.12, "Zr236": 2.18}}, "new_bonds_between_host_atoms_angstrom": {"Ti121–O185": 2.03, "Ti137–O185": 2.03, "Ti138–O185": 2.24, "O149–Zr162": 1.97, "Zr161–O223": 2.68, "Zr162–O223": 2.22, "Hf199–O223": 2.21}, "broken_bonds_angstrom": {"Ti121–Zr162": 3.88, "Ti122–O149": 3.17, "Ti123–O149": 3.35, "Ti123–Zr164": 3.92, "Ti135–O145": 2.87, "Ti136–O148": 3.44, "Ti139–O148": 3.56, "O146–Zr158": 3.26, "Zr159–O183": 2.98, "Zr161–O185": 3.36, "O185–Hf197": 4.25, "O185–Hf199": 4.6, "O223–Zr233": 3.92, "O223–Zr236": 5.13, "Hf333–O351": 2.96, "Hf334–O348": 3.05, "Hf339–O352": 2.86}, "largest_move_of_a_host_atom_angstrom": {"within 5 Å": 3.26, "beyond": 3.04}, "near_atoms_angstrom": {"O357": [0.0, 0.0, 0.0], "Zr233": [1.63, 0.84, 0.88], "Hf197": [-0.97, 0.44, -1.83], "Zr236": [-1.03, -1.75, 0.79], "O210": [-2.38, -0.66, -0.53], "O222": [0.66, 2.59, 0.14], "O224": [0.6, -2.68, 0.02], "O188": [0.1, -1.17, -2.5], "O202": [2.66, -0.78, -0.42], "O260": [-0.01, -1.17, 2.55], "O211": [-2.02, 1.95, -0.51], "O257": [0.62, 1.45, 2.64], "O245": [-2.41, -0.48, 2.05], "Hf200": [1.68, -2.16, -1.71], "O223": [0.45, 1.64, -2.77], "O238": [2.65, -0.5, 2.14], "Hf269": [-1.07, 0.56, 3.32]}}, "r²SCAN": {"bonds_angstrom": {"O357": {"Zr233": 2.05, "Hf197": 2.14, "Zr236": 2.18}}, "new_bonds_between_host_atoms_angstrom": {"Ti121–O185": 2.04, "Ti137–O185": 2.08, "Ti138–O185": 2.18, "Zr161–O223": 2.32, "Zr162–O223": 2.34, "Hf199–O223": 2.26}, "broken_bonds_angstrom": {"Ti123–O149": 2.9, "Zr161–O185": 3.33, "O185–Hf197": 4.13, "O185–Hf199": 4.74, "O223–Zr233": 4.01, "O223–Zr236": 5.16}, "largest_move_of_a_host_atom_angstrom": {"within 5 Å": 3.32, "beyond": 3.07}}}, "electrons": {"HSE06": {"oxide_edges_nearest_the_defect_in_the_clean_stack_eV": {"valence": -4.77, "conduction": 0.8}, "those_edges_as_the_layer_of_defects_shifts_them_eV": {"valence": -4.77, "conduction": 0.8}, "peaks_that_it_adds_in_that_gap": "none found", "bader_electrons_gained_by_the_electrode": -0.02, "bader_charges": {"O357": -1.37, "Zr233": 2.74, "Hf197": 2.77, "Zr236": 2.74}, "their_changes_from_the_clean_stack": {"Zr233": 0.0, "Hf197": 0.0, "Zr236": 0.0}, "shift_of_the_oxide's_bands_eV_by_distance_from_that_interface": {"4 Å": 0.01, "7 Å": 0.0, "10 Å": -0.02, "12 Å": 0.0, "15 Å": 0.0}}, "LAK": {"oxide_edges_nearest_the_defect_in_the_clean_stack_eV": {"valence": -4.07, "conduction": 0.51}, "those_edges_as_the_layer_of_defects_shifts_them_eV": {"valence": -4.12, "conduction": 0.46}, "peaks_that_it_adds_in_that_gap": "none found", "bader_electrons_gained_by_the_electrode": -0.55, "bader_charges": {"O357": -1.37, "Zr233": 2.73, "Hf197": 2.77, "Zr236": 2.73}, "their_changes_from_the_clean_stack": {"Zr233": 0.0, "Hf197": 0.0, "Zr236": 0.0}, "spin_on_the_near_atoms_muB": 0.0, "shift_of_the_oxide's_bands_eV_by_distance_from_that_interface": {"4 Å": -0.05, "7 Å": -0.05, "10 Å": -0.04, "12 Å": -0.02, "15 Å": 0.0}}, "r²SCAN": {"oxide_edges_nearest_the_defect_in_the_clean_stack_eV": {"valence": -3.94, "conduction": 0.51}, "those_edges_as_the_layer_of_defects_shifts_them_eV": {"valence": -4.0, "conduction": 0.46}, "peaks_that_it_adds_in_that_gap": "none found", "bader_electrons_gained_by_the_electrode": -0.56, "bader_charges": {"O357": -1.35, "Zr233": 2.69, "Hf197": 2.72, "Zr236": 2.7}, "their_changes_from_the_clean_stack": {"Zr233": 0.0, "Hf197": 0.0, "Zr236": 0.0}, "spin_on_the_near_atoms_muB": 0.0, "shift_of_the_oxide's_bands_eV_by_distance_from_that_interface": {"4 Å": -0.05, "7 Å": -0.05, "10 Å": -0.03, "12 Å": -0.02, "15 Å": 0.0}}}, "run_times": ["search of the defect's forms with the learned potential PET-MAD (357 atoms): 1,597 s on 16 vCPUs (AMD EPYC).", "relaxation with r²SCAN (356 atoms): 15 s on one H200.", "single point with r²SCAN (356 atoms): 3,447 s on 32 vCPUs (AMD EPYC).", "relaxation with r²SCAN, 2 runs (357 atoms): 3,853 to 3,944 s each on 32 vCPUs (AMD EPYC 9755).", "relaxation with r²SCAN, 4 runs (356 to 357 atoms): 63 to 137 s each on one H100.", "relaxations with a learned potential, and not DFT (357 atoms): 13 s on one shared H100.", "single point with r²SCAN, 2 runs (357 atoms): 91 to 115 s each on one H100.", "single point with r²SCAN (356 atoms): 243 s on one H200.", "single point with HSE06, 2 runs (356 atoms): 126 to 2,699 s each on one H200.", "relaxation with HSE06, 3 runs (356 to 357 atoms): 59 to 99 s each on one H100.", "single point with HSE06, 2 runs (356 to 357 atoms): 136 to 142 s each on one H100.", "single point with LAK (356 atoms): 6,548 s on 32 vCPUs (AMD EPYC).", "single point with LAK (357 atoms): 242 s on one H100."]}